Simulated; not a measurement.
{"formula": "Ba6Ge25", "space_group": "P4_132", "property": "relaxed structure and ground state", "method": {"name": "r²SCAN+rVV10", "program": "dft", "in_general": "The crystal is relaxed with density functional theory in a plane-wave PAW code, using r²SCAN+rVV10, with spin. That is r²SCAN, a meta-GGA functional, with the nonlocal rVV10 term for dispersion forces. DFT starts from a learned potential's guess (PET-MAD or PET-OMat) where that lies near the starting structure, and from the starting structure too where the guess goes far. A few collinear magnetic orders are tried wherever a moment survives, and the relaxation keeps the starting symmetry unless such an order lowers it. All this is at 0 K, for perfectly ordered crystals, without zero-point energy, spin–orbit coupling or a Hubbard U."}, "values": {"volume_Å3_per_atom": 24.87, "density_g_per_cm3": 5.69, "formation_energy_eV_per_atom": -0.345, "cohesive_energy_eV_per_atom": 4.05, "band_gap_eV": 0.0, "magnetic_order": "none"}, "structure": {"cell": {"a": 14.555}, "sites": [["Ba", "4a", 0.375, 0.375, 0.375], ["Ba", "8c", 0.0592, 0.0592, 0.0592], ["Ba", "12d", 0.125, 0.1909, 0.4409], ["Ge", "8c", 0.2174, 0.2174, 0.2174], ["Ge", "8c", 0.8255, 0.8255, 0.8255], ["Ge", "12d", 0.125, 0.8303, 0.0803], ["Ge", "24e", -0.0005, 0.2958, 0.0419], ["Ge", "24e", 0.0109, 0.3758, 0.3155], ["Ge", "24e", 0.083, 0.5843, 0.6476]], "relaxed_in": "r²SCAN+rVV10", "starting_structure": "a measured one from the Crystallography Open Database", "before_relaxation": {"space_group": "P4_132", "cell": {"a": 14.556}, "sites": [["Ba", "4a", 0.375, 0.375, 0.375], ["Ba", "8c", 0.0607, 0.0607, 0.0607], ["Ba", "12d", 0.125, 0.1887, 0.4387], ["Ge", "8c", 0.2182, 0.2182, 0.2182], ["Ge", "8c", 0.8249, 0.8249, 0.8249], ["Ge", "12d", 0.125, 0.8309, 0.0809], ["Ge", "24e", 0.0001, 0.2962, 0.0429], ["Ge", "24e", 0.0101, 0.3767, 0.3147], ["Ge", "24e", 0.0834, 0.5847, 0.6468]]}}, "measured": ["The calculation began from the structure of COD 8103608 (Carrillo-Cabrera et al., Zeitschrift fuer Kristallographie - New Crystal Structures, 2000)."], "notes_on_the_results": {"notes": ["Relaxed Ba₆Ge₂₅: space group P4_132, 124 atoms in the primitive cell, 24.87 Å³ per atom, 5.69 g/cm³", "Neighbours: Ba1 has 8 Ge (6 at 3.42 and 2 at 3.97 Å) [3 more Ge at 4.23 Å]. Ba2 has 19 Ge at 3.39 to 3.67 Å [1 more Ge at 3.99 Å]. Ba3 has 14 Ge at 3.33 to 3.99 Å [4 more Ge at 4.18 to 4.29 Å]. Ge1 has 3 Ge at 2.54 Å and 5 Ba (3 at 3.54, 1 at 3.97 and 1 at 3.99 Å). Ge2 has 4 Ge (1 at 2.50 and 3 at 2.55 Å) and 1 Ba at 3.40 Å [3 more Ba at 3.99 Å]. Ge3 has 4 Ge (2 at 2.47 and 2 at 2.58 Å) and 2 Ba at 3.48 Å. Ge4 and Ge5 have 4 Ge at 2.47 to 2.60 Å and 4 Ba at 3.39 to 3.93 Å [more Ge from 3.87 Å]. Ge6 has 3 Ge (1 at 2.47, 1 at 2.54 and 1 at 2.55 Å) and 3 Ba (1 at 3.33, 1 at 3.42 and 1 at 3.67 Å) [2 more Ba at 4.29 to 4.37 Å].", "Formation energy: −0.345 eV per atom, from bcc Ba (space group Im-3m) and Ge (space group Fd-3m).", "Magnetism: no moments survive from a start with parallel spins.", "Band gap (r²SCAN+rVV10): none, so it is a metal. Its Fermi level lies about 0.5 eV above a gap of about 0.7 eV, with 16 electrons between them for every 124 atoms. The density of states at the Fermi level, averaged over about 0.1 eV, is 0.46 per eV per atom."]}, "run_times": {"this_calculation": ["The learned potential PET-MAD, first guess at the structure, which DFT may not use (124 atoms): 21 s on 4 vCPUs (AMD EPYC).", "r²SCAN+rVV10 single point, 2 runs (124 atoms): 66 s (4 k-points, spin-polarised) and 3.2 min (32 k-points) on 16 vCPUs.", "r²SCAN+rVV10 relaxation (124 atoms, 3×3×3 k-mesh, 5 steps): 9.2 min on 16 vCPUs (Intel Xeon).", "r²SCAN+rVV10 single point with band energies (124 atoms, 3×3×3 k-mesh, bands at 26 k-points): 15 min on 16 vCPUs (Intel Xeon).", "Together these used 7.6 vCPU-hours."]}}